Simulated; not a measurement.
{"formula": "Zr4CoRu3", "space_group": "P4/mmm", "property": "Mössbauer parameters", "of": {"nucleus": "99Ru"}, "method": {"name": "r²SCAN", "program": "dft", "known_error": "In our tests its isomer shifts missed 11 measured ones by 0.06 mm/s on average, of a range of 1.9."}, "notes": ["The parameters are for atoms at rest. Velocities are for the γ ray of 89.4 keV. The coupling is eQVzz, for the excited level's tabulated quadrupole moment Q of +231 mb (Stone, IAEA, INDC(NDS)-0833, 2021). A site's number counts its element's sites in the structure's order.", "The hyperfine field rests on the calculated magnetic order, leaves out its orbital and dipolar parts, which can be as large, and isn't given as a value. In our tests on two oxides, with parallel spins, it was 0.9 and 2.9 times the measured one.", "The isomer shift is against Ru metal, from the density at the nucleus by a straight line that is fitted to the measured shifts of 11 sites. Four of those are complex ions, which we calculated in salts of our own choice. We haven't compared this nucleus's calculated couplings with measured ones.", "The gradients are those of the magnetic state, whose order, uneven filling of the orbitals or slight distortion can give a site a gradient or an asymmetry that the structure's symmetry forbids.", "The remaining notes are on the crystal's structure and ground state.", "r²SCAN puts the magnetic metals Cr, Fe and Co too low in energy beside many of their compounds, so one that has been made can seem unstable, most of all where that element is among its competing phases.", "r²SCAN can give a metal moments that are too large, or that the real one lacks, and can choose the wrong order."], "caution": "Some of these results are doubtful; see the notes after them.", "values": {"sites": {"Ru1": {"isomer_shift_mm_per_s": -0.03, "quadrupole_coupling_mm_per_s": 0.03, "contact_hyperfine_field_T": null}, "Ru2": {"isomer_shift_mm_per_s": -0.01, "quadrupole_coupling_mm_per_s": 0.02, "contact_hyperfine_field_T": null}}, "mean_isomer_shift_mm_per_s": -0.02}, "structure": {"cell": {"a": 3.242, "c": 13.048}, "sites": [["Zr", "2g", 0, 0, 0.1227], ["Zr", "2g", 0, 0, 0.3742], ["Co", "1c", 0.5, 0.5, 0], ["Ru", "1d", 0.5, 0.5, 0.5], ["Ru", "2h", 0.5, 0.5, 0.2493]], "relaxed_in": "r²SCAN", "starting_structure": "a calculated one from the Alexandria database"}, "ground_state": {"method": "r²SCAN", "program": "dft", "energy_above_hull_meV_per_atom": 7, "magnetic_order": "ferromagnetic"}, "notes_on_the_results": {"notes": ["At Ru1, a coarser mesh of k-points changes the quadrupole coupling by 0.01 mm/s.", "So its gradient, in 10²¹ V/m², isn't given as a value: Vzz = +0.33 along c and η = 0.", "At Ru1 the calculation gives a contact hyperfine field of +1.0 T, counted as positive along the crystal's net spin moment.", "At Ru2, a coarser mesh of k-points changes the quadrupole coupling by 0.01 mm/s.", "So its gradient, in 10²¹ V/m², isn't given as a value: Vzz = +0.27 along c and η = 0.", "At Ru2 the calculation gives a contact hyperfine field of +2.7 T, counted as positive along the crystal's net spin moment.", "By Löwdin's projections, Ru1's d orbitals hold 7.43 electrons, and dxy + dx²−y² − (dxz + dyz)/2 − dz² is −0.01, with z along the axis of Vzz; Ru2's d orbitals hold 7.43 electrons, and dxy + dx²−y² − (dxz + dyz)/2 − dz² is 0.00, with z along the axis of Vzz. These counts move charge from anions to cations, so they compare only between sites with like neighbours, and to about 0.03 electron. A positive imbalance makes Vzz more positive, but uneven p orbitals, which aren't counted, often outweigh it."]}, "run_times": {"this_property": ["r²SCAN single point with electric field gradients, 2 runs (8 atoms, spin-polarised): 42 s (1,350 k-points) and 68 s (2,888 k-points) on 16 vCPUs (AMD EPYC).", "r²SCAN single point (8 atoms, 1,024 k-points, spin-polarised): 38 s on 16 vCPUs (AMD EPYC).", "Together these used 39 vCPU-minutes."]}}